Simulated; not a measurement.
{"formula": "FeIrCuGa", "space_group": "F-43m", "property": "Bader charges", "method": {"name": "r²SCAN, with Bader's analysis of the density", "program": "our DFT code", "known_error": "In our tests on over 100 crystals, our DFT code's and VASP's mean charges of an element differed by 0.01 e in the median, and by about 0.3 e at most, in perchlorates, where our DFT code's match a calculation with all the electrons."}, "notes": ["A Bader charge is not an oxidation state: in a salt it's usually smaller, and in an alloy it also counts how the atoms share the space.", "Our own script averages the atoms' charges, and gives any maximum of the density on a bond between two like atoms of a non-metal or metalloid to those atoms.", "Electrons between the atoms, as in an electride, count as an atom's unless the density has a maximum there.", "The values leave out spin–orbit coupling.", "The remaining notes are on the crystal's structure and ground state.", "r²SCAN puts the magnetic metals Cr, Fe and Co too low in energy beside many of their compounds, so one that has been made can seem unstable, most of all where that element is among its competing phases.", "r²SCAN can give a metal moments that are too large, or that the real one lacks, and can choose the wrong order."], "values": {"mean_charges_e": {"Fe": 0.64, "Ir": -1.25, "Cu": 0.07, "Ga": 0.54}, "mean_basin_volumes_Å3": {"Fe": 10.3, "Ir": 19.6, "Cu": 11.3, "Ga": 11.3}}, "structure": {"cell": {"a": 5.943}, "sites": [["Fe", "4a", 0, 0, 0], ["Ir", "4c", 0.25, 0.25, 0.25], ["Cu", "4d", 0.75, 0.75, 0.75], ["Ga", "4b", 0.5, 0.5, 0.5]], "relaxed_in": "r²SCAN", "starting_structure": "a calculated one from the Open Quantum Materials Database"}, "ground_state": {"method": "r²SCAN", "program": "our DFT code", "energy_above_hull_meV_per_atom": 77, "magnetic_order": "ferromagnetic"}, "run_times": {"this_property": ["Our DFT code, r²SCAN single point with Bader charges (4 atoms, 16×16×16 k-mesh, spin-polarised): 69 s on 4 vCPUs (AMD EPYC)."]}}